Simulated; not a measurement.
{"formula": "W3MnIr4", "space_group": "I4/mmm", "property": "orbital make-up of the electronic states", "method": {"name": "r²SCAN, with Löwdin's projections of the states", "program": "our DFT code", "known_error": "In our tests on 61 crystals, our DFT code and VASP agreed within 0.05 eV on a centre and 1 point on a share nine times in ten, but another choice of orbitals often changes a share by 10 to 60% of itself, and typically moves a centre by 0.1 eV, or by 0.3 for an early metal's d and 0.7 for a metal's p."}, "notes": ["Our DFT code projects the states on free atoms' orbitals, made orthogonal by Löwdin's method, and our own script averages over energy, so counts and shares are approximate.", "A shell's centre is the mean energy of the middle 80% of its filled states, over all its element's atoms, and its marks are the means around their 10% and 90% points. Its count includes its share of the bonds, so a formally empty shell has one too.", "Energies are from the Fermi level, and states are counted down to −12 eV, or −17 for W 5d. A shell may have gaps between its marks, so its centre is a mean and needn't be a level. Weight in a distant band can pull a mark far out, and the centre too.", "Densities of states are of both spins, and are converged to about 5%, except beside narrow peaks and in dips. Those at the Fermi level are averaged over about 0.1 eV, so beside a steep edge they take in its tail.", "The rest of the states lies in shells that aren't named, such as most elements' outer s, or in no orbital, as between the atoms. Most metals' empty p shells aren't projected on, so their neighbours' counts and shares take in part of that weight.", "These states are calculated without spin–orbit coupling, which would split Ir 5d and W 5d.", "The remaining notes are on the crystal's structure and ground state.", "r²SCAN can give a metal moments that are too large, or that the real one lacks, and can choose the wrong order."], "values": {"filled_shells": {"W 5d": {"electrons_per_atom": 4.9, "centre_eV": -3.38, "lower_mark_eV": -6.3, "upper_mark_eV": -0.7}, "Mn 3d": {"electrons_per_atom": 5.6, "centre_eV": -2.65, "lower_mark_eV": -5.2, "upper_mark_eV": -0.7}, "Ir 5d": {"electrons_per_atom": 7.9, "centre_eV": -3.73, "lower_mark_eV": -6.2, "upper_mark_eV": -1.2}}, "states_at_the_fermi_level_per_eV_per_atom": 0.49, "mean_states_per_eV_per_atom_in_ranges_from_the_fermi_level": {"−1.5 to 0 eV": 0.83, "−0.3 to 0 eV": 0.56, "0 to 0.3 eV": 0.45, "0 to 1.5 eV": 0.66}, "shares_at_the_fermi_level_percent": {"W 5d": 45, "Ir 5d": 32, "Mn 3d": 12, "the rest": 10}, "states_at_the_fermi_level_per_eV_per_atom_of_its_element": {"W 5d": 0.6, "Mn 3d": 0.49, "Ir 5d": 0.32}}, "structure": {"cell": {"a": 3.909, "c": 15.265}, "sites": [["W", "2a", 0, 0, 0], ["W", "4e", 0, 0, 0.2541], ["Mn", "2b", 0, 0, 0.5], ["Ir", "8g", 0, 0.5, 0.1231]], "relaxed_in": "r²SCAN", "starting_structure": "a calculated one from the Alexandria database"}, "ground_state": {"method": "r²SCAN", "program": "our DFT code", "energy_above_hull_meV_per_atom": 55, "magnetic_order": "antiferromagnetic"}, "notes_on_the_results": {"notes": ["Within 1.5 eV of the Fermi level the density of states, per eV and atom and averaged over about 0.1 eV, is highest (1.11) at −1.35 eV. Within 1.5 eV of the Fermi level it is lowest (0.42) at +0.10 eV."]}, "run_times": {"this_property": ["Our DFT code, r²SCAN single point with density of states (16 atoms, 7×7×7 k-mesh, 2,028-point k-mesh for the density of states, spin-polarised): 2.7 min on 16 vCPUs (AMD EPYC)."]}}